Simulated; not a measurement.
{"step": "SiH2Cl2* → SiH2Cl* + Cl*", "covered_by": "CH3*, 6 in the cell, or 3.8 a nm²", "face": "PtSi(011)", "about": "Part of a network of reactions for the thermal atomic layer deposition of PtSi on itself. The slab was cut from the crystal at rev-vdW-DF2's lattice (a = 5.657, b = 3.626, c = 5.967 Å), and is 8.2 Å thick, with its lowest 50% of atoms held and Si outermost. In rev-vdW-DF2 it had the lowest surface energy of 37 endings of 9 low-index faces that aren't polar, each in its smallest cell, at chemical potentials midway between those of the film's equilibria with its two neighbouring solids. In rev-vdW-DF2's tests of this slab with Cl, CO and an adatom, a finer k-mesh than the energies' moved an energy of adsorption by up to 0.02 eV (1.4%), and more held layers by 0.11 eV (9.7%), where the percentages are of those energies' mean size.", "method": "Plane-wave PAW DFT in our DFT code. rev-vdW-DF2 made the structures and vibrations, from starts that learned potentials proposed, and r²SCAN+rVV10, optB88-vdW and RPBE are single points on those structures. optB88-vdW is close kin to rev-vdW-DF2, so their agreement shows little. RPBE has no dispersion, so it binds large fragments too weakly, to the slab and to each other. A star marks what is adsorbed. Energies are electronic, with no zero-point energy unless they say so. PET-MAD ran with D3 dispersion. The slab is Pt48Si48, with its lowest 48 atoms held, in a cell of 1.58 nm² by 27.5 Å, with a dipole correction. Its k-mesh is 2×2 shifted for structures and 2×2 shifted for energies, which are extrapolated from a Gaussian smearing of 0.2 eV. Each energy had a search for lower electronic states. rev-vdW-DF2's also tested for a magnet, and the other methods have spin only where it found one. In a bond or a structure the slab's atoms are marked (s) and the layer's (l), and z is from the slab's highest atom under the layer alone. Atoms count as bonded within 1.22 times the sum of their covalent radii plus 0.1 Å, and hollows of different stacking aren't told apart. Wavenumbers are with the slab held still, so by the reduced mass the stretch of a bond to one of its atoms is too low, by up to about half where that atom is much the lighter. The layer is held still too, so the stretch of a heavy atom's bond to one of its light atoms can be several times too low. The layer's copies are spectators, and whatever the equation names is added to them. Every structure has that same count, which stay whole on the slab but are arranged anew, and its energy is taken against the layer alone, as its own search arranged it, which needn't be the lowest way. What is added can squeeze the spectators into the rest of a small cell, which can cost more than on a wide face at this coverage. Only a metal atom that is added, bare or in a complex, may bond to spectators, and not if one of its ligands is their like. Any other bond to one counts as another species, and so as another step. Whether such a layer would form, or last at a process's temperature, isn't tested here. Each reactant and product is at its lowest found, in a cell of its own with the whole layer. But SiH2Cl2* was sought by landing the free molecule, so a lower form may lie behind a barrier. A path may pass through such a form, and the values still count from the given one.", "the_layer_alone_in_rev-vdW-DF2": {"copies_by_their_bonds": {"C to 1 Si": 6}}, "search": "The learned potential PET-MAD began 18 scans and 40 guesses with the bonds half made, tried tops in 96 further arrangements of the spectators, and refined the lowest. DFT tried 3 of its lowest paths, and a lower one may exist. Moves between sites, of the spectators too, are taken to be faster than the step.", "known_errors": ["Against 15 barriers of small molecules on Ru, Rh, Ir and NiAl, derived from measurements (three are those of functionals that match molecular beams, one of them RPBE), the mean absolute error was 0.41 eV (46% of the mean size) in rev-vdW-DF2, 0.50 (55%) in r²SCAN+rVV10, 0.35 (39%) in optB88-vdW and 0.16 (18%) in RPBE. On average rev-vdW-DF2 put the 7 from the gas 0.56 eV (77%) too low, the 5 splittings on the surface 0.29 eV (31%) too low and the 3 recombinations 0.28 eV (22%) too high. In rev-vdW-DF2, 29 differences between them of over 0.2 eV (0.87 on average) were 58% off, and 86% had the right sign. So rev-vdW-DF2 missed our pass mark (0.2 eV and 25%, with differences under 50% off and 85% right in sign). RPBE met it. Trends between faces are barely tested. No measured case had a halogen, a precursor or a large ligand, or was on Mo or a silicide.", "That check is of clean faces. Among spectators only two values were checked, water's binding among O on Ru and CO's barrier to burning among O on Rh (with 0.44 of a layer, against the measured 0.5), and the mean absolute error was 0.18 eV (20% of the mean size) in rev-vdW-DF2, 0.33 (37%) in r²SCAN+rVV10, 0.18 (21%) in optB88-vdW and 0.27 (30%) in RPBE. These are too few for a pass.", "A lower arrangement may exist. A fragment that is no step's reactant has seldom had such a start.", "Of 161 random states and tops on covered faces, a search twice as long from another seed found one lower by over 0.1 eV for 29 (18%), by 1.12 eV at most, and only a higher one for 25. It found one for 1 of the 2 that had none.", "In 14 random cases with no spin in the narrower cells, VASP's r²SCAN+rVV10 gave the saddles' heights over their two ends within 0.008 eV of this program's on average (1.0% of their mean size), and 0.04 eV at worst."], "outcome": "The top is a saddle that was converged on DFT's forces, with a negative curvature along its mode. DFT relaxations from its two sides gave the structures before and after it. Those could stop at 0.05 eV/Å, so either may be a shelf and no true minimum.", "top_above_the_reactants_eV": {"covered": {"rev-vdW-DF2": 0.4, "r²SCAN+rVV10": 0.42, "optB88-vdW": 0.46, "RPBE": 0.8, "range": "0.40 eV, 77% of their mean size (0.06 eV without RPBE)"}, "clean": {"rev-vdW-DF2": 0.43, "r²SCAN+rVV10": 0.42, "optB88-vdW": 0.52, "RPBE": 0.67}}, "top_above_the_free_molecule_eV": {"covered": {"rev-vdW-DF2": -0.03, "r²SCAN+rVV10": -0.04, "optB88-vdW": -0.07, "RPBE": 0.98, "range": "1.05 eV, 375% of their mean size (0.04 eV without RPBE)", "signs": "differ, but only by RPBE's"}, "clean": {"rev-vdW-DF2": 0.07, "r²SCAN+rVV10": 0.01, "optB88-vdW": 0.06, "RPBE": 0.89}}, "top_above_the_products_eV": {"covered": {"rev-vdW-DF2": 1.79, "r²SCAN+rVV10": 2.06, "optB88-vdW": 1.81, "RPBE": 1.99, "range": "0.27 eV, 14% of their mean size (0.27 eV without RPBE)"}, "clean": {"rev-vdW-DF2": 1.76, "r²SCAN+rVV10": 2.0, "optB88-vdW": 1.79, "RPBE": 2.0}}, "reaction_energy_eV": {"covered": {"rev-vdW-DF2": -1.39, "r²SCAN+rVV10": -1.65, "optB88-vdW": -1.35, "RPBE": -1.2, "range": "0.45 eV, 32% of their mean size (0.30 eV without RPBE)", "signs": "agree"}, "clean": {"rev-vdW-DF2": -1.33, "r²SCAN+rVV10": -1.58, "optB88-vdW": -1.27, "RPBE": -1.34}}, "rise_of_the_top_from_the_clean_face_eV": {"rev-vdW-DF2": -0.1, "r²SCAN+rVV10": -0.05, "optB88-vdW": -0.13, "RPBE": 0.1, "range": "0.23 eV, of values near zero (0.08 eV without RPBE)", "signs": "differ, but only by RPBE's"}, "rates": {"about": "By transition-state theory, at kT/h over the highest in free energy of the top and the two sides, with no tunnelling, diffusion or count of equivalent paths. Where two fragments meet, a constant is per site, and is to be multiplied by both coverages. The adsorbate's atoms vibrate harmonically on a rigid slab, with imaginary modes and those under 50 cm⁻¹ raised to that, which understates the entropy of what is loosely bound. They leave out the layer's own vibrations and the entropy of its arrangements.", "°C": [200, 300, 400], "forward": {"rev-vdW-DF2_zero_point_change_to_the_top_eV": -0.06, "rev-vdW-DF2_prefactor_over_the_top_at_300_°C_per_s": "4.6e+11", "log10_rate_constant_per_s": {"rev-vdW-DF2": [8.0, 8.7, 9.1], "r²SCAN+rVV10": [7.8, 8.5, 9.0], "optB88-vdW": [7.3, 8.1, 8.6], "RPBE": [3.8, 5.2, 6.1], "range": [4.2, 3.5, 3.0], "range_without_RPBE": [0.7, 0.6, 0.5]}}, "backward": {"rev-vdW-DF2_zero_point_change_to_the_top_eV": -0.04, "rev-vdW-DF2_prefactor_over_the_top_at_300_°C_per_s": "2.6e+12", "log10_rate_constant_per_s": {"rev-vdW-DF2": [-6.2, -3.0, -0.7], "r²SCAN+rVV10": [-9.2, -5.4, -2.7], "optB88-vdW": [-6.5, -3.2, -0.8], "RPBE": [-8.4, -4.8, -2.2], "range": [3.0, 2.4, 2.0], "range_without_RPBE": [3.0, 2.4, 2.0]}}, "from_the_gas": {"about": "Of an ideal gas that is trapped at every collision, and then either leaves or takes this step, on 15 sites a nm². It assumes a free way to where the path begins, which may be a ready hole in the layer, so the real chance may be orders of magnitude lower.", "collisions_per_site_and_s_at_10_Pa": [8000.0, 7300.0, 6700.0], "log10_chance_per_collision_if_the_way_in_is_free": {"rev-vdW-DF2": [-3.7, -3.6, -3.5], "r²SCAN+rVV10": [-3.6, -3.5, -3.5], "optB88-vdW": [-3.3, -3.3, -3.2], "RPBE": [-14.5, -12.5, -11.1], "range": [11.2, 9.2, 7.9], "range_without_RPBE": [0.4, 0.3, 0.3]}}}, "in_rev-vdW-DF2": {"apart": {"SiH2Cl2*": "it lies clear of the slab", "Cl*": "Cl to 1 Si", "SiH2Cl*": "Si to 1 Si"}, "along_the_path": {"before": {"eV_against_the_top_on_the_structures_mesh": -0.43, "parting_Cl1–Si2_Å": 2.07, "bonded": "it lies clear of the slab"}, "top": {"eV_against_the_top_on_the_structures_mesh": 0.0, "parting_Cl1–Si2_Å": 2.37, "bonded": "Si to 1 Si"}, "after": {"eV_against_the_top_on_the_structures_mesh": -1.74, "parting_Cl1–Si2_Å": 5.2, "bonded": "Cl to 1 Si; Si to 1 Si"}}, "at_the_top": {"bonds_to_the_slab_Å": {"Si2–Si(s)": [2.76]}, "own_bonds_Å": {"Cl1–Si2": 2.37, "Si2–H3": 1.49, "Si2–H4": 1.53, "Si2–Cl5": 2.08}, "bader_charge_e": -0.26, "bader_charges_e": {"Cl1": -0.66, "Si2": 2.29, "H3": -0.61, "H4": -0.54, "Cl5": -0.75}, "work_function_eV": {"the_layer_alone": 4.23, "with_it": 4.64}, "wavenumbers_cm-1": "166i 36 52 95 111 151 175 190 486 583 683 743 803 1670 2159", "to_the_nearest_spectators_Å": ["Cl1–H(l) 2.61", "Cl1–H(l) 2.78", "Cl5–H(l) 2.95"], "structure_Å": "Cl1 0.00 0.00 2.51; Si2 -1.92 1.21 1.85; H3 -2.76 0.00 2.03; H4 -1.01 1.72 0.73; Cl5 -2.04 2.48 3.50; Si(s) -3.68 2.37 0.07; H(l) -1.16 -2.33 2.31; H(l) 1.79 2.13 2.34; H(l) -3.07 4.96 2.29"}}, "notes": ["In RPBE the reactant lies above the free molecule at this structure, so barriers and rates from that state mean little there."], "run_times": ["a search for a fragment's layers with the learned potential PET-MAD (176 atoms): 6,573 s on 16 vCPUs (AMD EPYC).", "anneals by molecular dynamics, and relaxations with a learned potential, and not DFT (120 atoms): 118 s on one shared H100.", "relaxations with a learned potential, and not DFT (120 atoms): 1 s on one shared H100.", "rev-vdW-DF2 relaxation of a slab in our DFT code, 4 runs (120 atoms): 216 to 423 s each on 16 vCPUs (AMD EPYC).", "rev-vdW-DF2 single point on a slab in our DFT code, with a search for lower electronic states, 4 runs (120 to 125 atoms): 54 to 1,012 s each on 16 vCPUs (AMD EPYC, Intel Xeon).", "a search for a fragment's poses with the learned potential PET-MAD (101 atoms): 426 s on 16 vCPUs (Intel Xeon).", "a search for a step's saddles with the learned potential PET-MAD, 2 runs (101 to 125 atoms): 1,195 to 3,313 s each on 16 vCPUs (AMD EPYC).", "a search for a fragment's poses among spectators with the learned potential PET-MAD (125 atoms): 512 s on 16 vCPUs (AMD EPYC).", "rev-vdW-DF2 search for a saddle and its ends in our DFT code, with the learned potential PET-MAD choosing the steps (125 atoms): 1,650 s on 16 vCPUs (AMD EPYC).", "r²SCAN+rVV10 single point on a slab in our DFT code, with a search for lower electronic states, 2 runs (120 to 125 atoms): 157 to 208 s each on 16 vCPUs (AMD EPYC).", "optB88-vdW single point on a slab in our DFT code, with a search for lower electronic states, 2 runs (120 to 125 atoms): 77 to 92 s each on 16 vCPUs (Intel Xeon).", "RPBE single point on a slab in our DFT code, with a search for lower electronic states, 2 runs (120 to 125 atoms): 38 to 165 s each on 16 vCPUs (AMD EPYC, Intel Xeon).", "rev-vdW-DF2 force constants of an adsorbate by finite differences in our DFT code (125 atoms): 1,050 s on 16 vCPUs (Intel Xeon)."]}